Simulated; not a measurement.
{"material": "amorphous B₀.₆Lu₀.₄O₁.₀₉N₀.₂₇ on SiGe", "family": "amorphous insulators on silicon, germanium and other cubic channels", "design": {"channel": "SiGe", "host": "B", "guest": "Lu", "share": 0.4, "nitrogen": 0.2}, "what": "one cell of amorphous B₀.₆Lu₀.₄O₁.₀₉N₀.₂₇", "formula": "Lu20B30N14O54", "method": "Quenched from the melt with the learned potential PET-MAD, which also gave the vibrations, and relaxed with its cell in r²SCAN (our DFT code). The gap with vibrations is from one snapshot, so its difference from the gap at rest is noisy. A gap is at Γ. It passes over one filled level for every 20 anions, and up to as many empty ones that are spread over fewer than ten atoms. The optical permittivity is from r²SCAN in VASP.", "check_against_measurements": {"summary": "This method failed its check, against internal photoemission from one group on 12 channels and photoemission from seven groups on silicon. Between channels, a change in the insulator's conduction edge over the channel's valence edge was 0.68 eV off (root mean square), where 0.5 was allowed and predicting no change gives 0.70. A change of insulator was 0.69 eV off for electrons, against 0.64, and 0.87 for holes, against 0.92. Without silica, both were about twice as far off as predicting no change. Against internal photoemission, the conduction edges of insulators other than silica lay 0.5 eV too low on silicon, on average, and 0.5 eV too high on germanium. Barriers for holes were 0.7 eV too high on average, and Al₂O₃'s and HfO₂'s on silicon 0.9 to 2.3 eV too high. Nine of the alloy channels weren't compared, SiGe among them. The channel's gap, which the barrier for electrons subtracts, is unchecked, as are the density, the permittivity and the bonds.", "properties": {}}, "caveats": ["By our own rule, a cell is partly crystallised if its cations' strongest Bragg peak is over half a perfect crystal's. Glassy ones have 0.15 to 0.4 of it, and some lie between.", "The hybrid's gaps of these glasses can miss those of real films by about 2 eV either way. Silica's is 9.9 eV against a measured 8.9 (Afanas'ev and Stesmans, 2000)."], "quench_ps": 14.7, "partly_crystallised": false, "density_g_cm3": 5.614, "optical_permittivity_zz": 3.144, "gap_ev": {"r2scan": 4.138, "hse06": 5.142, "dielectric_dependent_pbe0": 6.462, "dielectric_dependent_pbe0_with_vibrations": 6.126}, "cations": {"B": {"anions_around": 3.067, "median_bond_angstrom": 1.404}, "Lu": {"anions_around": 6.4, "median_bond_angstrom": 2.283}}, "largest_force_left_ev_angstrom": 0.048, "structure_from_learned_potential": {"lattice_angstrom": [[11.359, 0.0, 0.0], [0.0, 11.359, 0.0], [0.0, 0.0, 11.359]], "sites_fractional": [["O", 0.7894, 0.6511, 0.1679], ["Lu", 0.1075, 0.5804, 0.4672], ["O", 0.1165, 0.3842, 0.6721], ["O", 0.9998, 0.5191, 0.0001], ["O", 0.7405, 0.8423, 0.3285], ["N", 0.5215, 0.3337, 0.3776], ["B", 0.2112, 0.3599, 0.5861], ["B", 0.4851, 0.7629, 0.724], ["Lu", 0.1606, 0.2098, 0.7894], ["O", 0.272, 0.4573, 0.2512], ["O", 0.339, 0.5354, 0.0672], ["B", 0.0845, 0.753, 0.63], ["B", 0.6419, 0.435, 0.9296], ["O", 0.2925, 0.6494, 0.3809], ["B", 0.0302, 0.5972, 0.9141], ["B", 0.4781, 0.4077, 0.647], ["B", 0.4428, 0.6283, 0.6405], ["B", 0.4535, 0.1519, 0.1949], ["B", 0.1242, 0.1526, 0.2231], ["O", 0.7748, 0.6354, 0.553], ["O", 0.0731, 0.0758, 0.2993], ["O", 0.3133, 0.3246, 0.12], ["B", 0.552, 0.8203, 0.9358], ["O", 0.8372, 0.3417, 0.7817], ["B", 0.9854, 0.7874, 0.4542], ["O", 0.6115, 0.0459, 0.9107], ["Lu", 0.3697, 0.5195, 0.8882], ["B", 0.6651, 0.8774, 0.7366], ["B", 0.0666, 0.3428, 0.3464], ["O", 0.3352, 0.9685, 0.7039], ["N", 0.5605, 0.8309, 0.7986], ["O", 0.5431, 0.4999, 0.9552], ["Lu", 0.7399, 0.0554, 0.5712], ["O", 0.1496, 0.0666, 0.6623], ["Lu", 0.9592, 0.5742, 0.1959], ["B", 0.0299, 0.7677, 0.0587], ["O", 0.2744, 0.8566, 0.2611], ["O", 0.2768, 0.0119, 0.5066], ["N", 0.475, 0.7448, 0.5979], ["Lu", 0.7778, 0.8301, 0.1267], ["Lu", 0.2731, 0.6669, 0.1948], ["B", 0.696, 0.9546, 0.3138], ["N", 0.4533, 0.5172, 0.5941], ["O", 0.4764, 0.7151, 0.1826], ["O", 0.0115, 0.9038, 0.4417], ["N", 0.1024, 0.7041, 0.14], ["N", 0.2769, 0.1297, 0.9155], ["O", 0.0255, 0.2855, 0.4426], ["O", 0.7796, 0.2488, 0.0978], ["B", 0.5558, 0.3493, 0.2507], ["Lu", 0.4374, 0.9167, 0.1852], ["O", 0.4801, 0.4484, 0.1971], ["O", 0.7405, 0.4729, 0.9831], ["O", 0.4951, 0.8264, 0.3575], ["O", 0.2183, 0.4119, 0.8465], ["O", 0.9456, 0.513, 0.5592], ["N", 0.7003, 0.2055, 0.6882], ["Lu", 0.3284, 0.8212, 0.468], ["Lu", 0.6492, 0.1209, 0.0787], ["B", 0.5234, 0.2967, 0.8109], ["Lu", 0.9024, 0.3588, 0.9676], ["O", 0.0495, 0.4627, 0.3286], ["Lu", 0.4054, 0.4961, 0.4043], ["N", 0.5321, 0.3109, 0.5891], ["O", 0.6834, 0.8745, 0.6196], ["B", 0.5738, 0.1972, 0.6536], ["O", 0.5467, 0.0984, 0.58], ["O", 0.0153, 0.2145, 0.908], ["O", 0.5361, 0.2421, 0.1829], ["O", 0.4512, 0.8678, 0.9829], ["O", 0.4082, 0.1063, 0.2948], ["O", 0.4933, 0.1894, 0.7679], ["O", 0.4197, 0.6612, 0.7664], ["Lu", 0.9899, 0.0406, 0.9947], ["O", 0.0613, 0.5467, 0.802], ["B", 0.6017, 0.3337, 0.4758], ["B", 0.3636, 0.442, 0.147], ["B", 0.0507, 0.8152, 0.8466], ["Lu", 0.6279, 0.5717, 0.1202], ["N", 0.6342, 0.324, 0.8646], ["O", 0.9985, 0.7166, 0.3552], ["B", 0.7782, 0.3475, 0.1692], ["Lu", 0.8696, 0.3268, 0.5792], ["O", 0.1834, 0.7421, 0.5608], ["B", 0.8906, 0.6199, 0.5656], ["O", 0.2686, 0.2572, 0.5957], ["B", 0.2331, 0.3464, 0.2086], ["O", 0.4518, 0.39, 0.7701], ["N", 0.9651, 0.8718, 0.1013], ["O", 0.2354, 0.4435, 0.5057], ["B", 0.5076, 0.7197, 0.2992], ["Lu", 0.4244, 0.0227, 0.8571], ["O", 0.6763, 0.3953, 0.22], ["B", 0.7212, 0.0016, 0.8964], ["O", 0.453, 0.084, 0.0939], ["N", 0.1544, 0.1031, 0.1102], ["Lu", 0.4121, 0.174, 0.4775], ["O", 0.905, 0.1372, 0.5709], ["O", 0.6998, 0.0422, 0.3895], ["Lu", 0.0589, 0.0904, 0.4902], ["O", 0.6469, 0.9699, 0.1965], ["B", 0.7297, 0.2859, 0.7779], ["O", 0.0426, 0.9307, 0.8678], ["O", 0.7187, 0.3423, 0.4761], ["O", 0.8815, 0.4043, 0.1686], ["B", 0.1314, 0.453, 0.7768], ["N", 0.1409, 0.2783, 0.2568], ["B", 0.2244, 0.1259, 0.0185], ["B", 0.2544, 0.0139, 0.6301], ["O", 0.797, 0.0188, 0.9887], ["O", 0.0997, 0.7812, 0.7418], ["O", 0.751, 0.9389, 0.7979], ["Lu", 0.0818, 0.8796, 0.2555], ["O", 0.641, 0.7732, 0.9996], ["N", 0.9736, 0.7257, 0.5673], ["N", 0.0247, 0.7233, 0.933], ["O", 0.5562, 0.6257, 0.3549], ["Lu", 0.6527, 0.7467, 0.482]]}, "structure_after_r2scan": {"lattice_angstrom": [[11.301, -0.087, 0.334], [-0.087, 11.213, 0.161], [0.334, 0.161, 11.412]], "sites_fractional": [["O", 0.7906, 0.6507, 0.1585], ["Lu", 0.1086, 0.5651, 0.4798], ["O", 0.1511, 0.4503, 0.6478], ["O", 0.0052, 0.5362, 0.9931], ["O", 0.7343, 0.8468, 0.3208], ["N", 0.5251, 0.3327, 0.3745], ["B", 0.2288, 0.372, 0.582], ["B", 0.4787, 0.7471, 0.7327], ["Lu", 0.1687, 0.2056, 0.7961], ["O", 0.2769, 0.4655, 0.2457], ["O", 0.3584, 0.5614, 0.0705], ["B", 0.0641, 0.7522, 0.6377], ["B", 0.6414, 0.418, 0.9297], ["O", 0.2849, 0.6491, 0.3926], ["B", 0.0438, 0.6198, 0.9107], ["B", 0.4723, 0.4004, 0.6469], ["B", 0.4312, 0.6167, 0.6464], ["B", 0.455, 0.1577, 0.1943], ["B", 0.1255, 0.1571, 0.224], ["O", 0.7642, 0.627, 0.553], ["O", 0.0707, 0.0806, 0.305], ["O", 0.3201, 0.3463, 0.1036], ["B", 0.5447, 0.8075, 0.9418], ["O", 0.838, 0.3239, 0.7818], ["B", 0.9848, 0.7767, 0.4554], ["O", 0.6117, 0.0308, 0.9015], ["Lu", 0.3651, 0.4965, 0.9015], ["B", 0.6644, 0.8607, 0.7426], ["B", 0.0716, 0.3434, 0.3475], ["O", 0.3237, 0.9613, 0.7097], ["N", 0.5547, 0.8127, 0.8046], ["O", 0.541, 0.4799, 0.9571], ["Lu", 0.7297, 0.0509, 0.559], ["O", 0.1473, 0.0714, 0.6638], ["Lu", 0.9607, 0.58, 0.1974], ["B", 0.0397, 0.7801, 0.0585], ["O", 0.272, 0.861, 0.2666], ["O", 0.2783, 0.0098, 0.5116], ["N", 0.4692, 0.7363, 0.6073], ["Lu", 0.777, 0.8328, 0.1236], ["Lu", 0.2731, 0.6753, 0.2025], ["B", 0.6905, 0.9612, 0.3036], ["N", 0.4332, 0.5074, 0.5949], ["O", 0.4811, 0.722, 0.1958], ["O", 0.0183, 0.8949, 0.4463], ["N", 0.109, 0.7132, 0.1374], ["N", 0.2863, 0.131, 0.9165], ["O", 0.031, 0.2813, 0.4464], ["O", 0.7876, 0.2474, 0.093], ["B", 0.5624, 0.3516, 0.2476], ["Lu", 0.4393, 0.9223, 0.1919], ["O", 0.4864, 0.4577, 0.1995], ["O", 0.7413, 0.4667, 0.9684], ["O", 0.4902, 0.8341, 0.3676], ["O", 0.2054, 0.4093, 0.8404], ["O", 0.9308, 0.4983, 0.5675], ["N", 0.6973, 0.2011, 0.6831], ["Lu", 0.322, 0.8153, 0.4838], ["Lu", 0.6459, 0.133, 0.0548], ["B", 0.5236, 0.2848, 0.814], ["Lu", 0.9105, 0.3701, 0.9603], ["O", 0.0497, 0.4641, 0.3311], ["Lu", 0.4092, 0.4965, 0.3984], ["N", 0.532, 0.3089, 0.586], ["O", 0.6816, 0.8704, 0.6242], ["B", 0.5706, 0.1944, 0.6509], ["O", 0.5406, 0.096, 0.5782], ["O", 0.0194, 0.2232, 0.9127], ["O", 0.5381, 0.2498, 0.1761], ["O", 0.4467, 0.8612, 0.9918], ["O", 0.4067, 0.112, 0.297], ["O", 0.4898, 0.1806, 0.7672], ["O", 0.4111, 0.6415, 0.7755], ["Lu", 0.9844, 0.0526, 0.0057], ["O", 0.083, 0.578, 0.7976], ["B", 0.6038, 0.3289, 0.4689], ["B", 0.3734, 0.46, 0.1462], ["B", 0.0516, 0.8439, 0.8455], ["Lu", 0.6289, 0.5777, 0.1027], ["N", 0.6315, 0.3013, 0.8741], ["O", 0.9947, 0.7113, 0.3548], ["B", 0.785, 0.3469, 0.1636], ["Lu", 0.861, 0.3119, 0.5749], ["O", 0.1752, 0.7301, 0.5878], ["B", 0.8793, 0.6077, 0.568], ["O", 0.271, 0.2697, 0.6238], ["B", 0.237, 0.357, 0.1979], ["O", 0.4605, 0.3836, 0.7733], ["N", 0.9652, 0.8765, 0.106], ["O", 0.2455, 0.4112, 0.4698], ["B", 0.5085, 0.7274, 0.3101], ["Lu", 0.4227, 0.0099, 0.8534], ["O", 0.6826, 0.3976, 0.2128], ["B", 0.7216, 0.9837, 0.8934], ["O", 0.4522, 0.091, 0.094], ["N", 0.1544, 0.1028, 0.1135], ["Lu", 0.4095, 0.1776, 0.4781], ["O", 0.8988, 0.1214, 0.5673], ["O", 0.6942, 0.0468, 0.3802], ["Lu", 0.0597, 0.0829, 0.4944], ["O", 0.6451, 0.9784, 0.1893], ["B", 0.7292, 0.2694, 0.7788], ["O", 0.0637, 0.9583, 0.8778], ["O", 0.7223, 0.3266, 0.4636], ["O", 0.8903, 0.4051, 0.1597], ["B", 0.1455, 0.4794, 0.7664], ["N", 0.1448, 0.2838, 0.2511], ["B", 0.2296, 0.1239, 0.0203], ["B", 0.2494, 0.0118, 0.6353], ["O", 0.7946, 0.0123, 0.9811], ["O", 0.0439, 0.8219, 0.7291], ["O", 0.7537, 0.9076, 0.8065], ["Lu", 0.0818, 0.8846, 0.256], ["O", 0.6341, 0.7598, 0.002], ["N", 0.9664, 0.711, 0.5663], ["N", 0.0424, 0.7457, 0.9319], ["O", 0.5549, 0.6328, 0.3679], ["Lu", 0.6509, 0.7474, 0.4845]]}, "run_times": ["r²SCAN and HSE06 on the channel's crystal in our DFT code (8 atoms): 40 s on 16 vCPUs (AMD EPYC).", "melt, quench and vibrations of the glass with PET-MAD, 6 runs (118 atoms): 3,430 to 3,648 s each on 4 vCPUs (AMD EPYC).", "r²SCAN relaxation of the glass in our DFT code, 6 runs (118 atoms): 251 to 971 s each on 16 vCPUs (AMD EPYC, Intel Xeon).", "levels of the glass in our DFT code, once with HSE06 and twice with dielectric-dependent PBE0, 6 runs (118 atoms): 311 to 1,486 s each on 16 vCPUs (AMD EPYC, Intel Xeon).", "melt and quench of the insulator on the channel with PET-MAD, 10 runs (244 atoms): 1,081 to 1,973 s each on 16 vCPUs (AMD EPYC, Intel Xeon).", "r²SCAN relaxation of the stack in our DFT code, 10 runs (244 atoms): 252 to 911 s each on 16 vCPUs (AMD EPYC, Intel Xeon)."]}